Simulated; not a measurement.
{"formula": "WO3", "space_group": "P2_1/c", "property": "point defect", "of": {"defect": "interstitial W"}, "method": {"name": "DD-RSH-CAM supercell at one k-point, with the atoms relaxed from where r²SCAN left them after a search in PBEsol, and corrected for its size, with r²SCAN's changes of energy in a larger supercell of 160 atoms", "program": "VASP 6.6.1, with our DFT code for the band gap and the permittivities, and pydefect 0.10.1 for the correction", "known_error": "This sort of defect wasn't checked systematically, but donors' levels deeper than 0.1 eV were 0.4 eV from measured ones on average, and anion vacancies' 0.2 eV; those tests had no larger supercell and no relaxation in the hybrid."}, "notes": ["Charges from +6 to +2 were calculated, in a supercell of 64 atoms whose images lie 10.4 Å apart. There, at one mean-value k-point, away from Γ, VASP relaxed 24 defect structures with PBEsol, and then, with r²SCAN, the best at each charge that the defect held. A relaxation stops, often at its first step in the second functional, once it is predicted to gain under 4 meV more in the first or 8 meV in the second, and that gain is counted. One that runs out of steps may have up to 50 meV left. The size correction (after Kumagai and Oba) uses a static permittivity of 10 to 60 by axis.", "Each charge's spin was chosen in PBEsol, at a k-point that splits degenerate levels, so a higher one may be the true one. Only its likeliest places were calculated, so a lower one may have been missed. Only the nearest neighbours are listed, so longer bonds may be left out.", "The remaining notes are on the crystal's structure and ground state.", "The gap in r²SCAN is typically 20 to 30% too narrow, by our tests."], "caution": "Some of these results are doubtful; see the notes after them.", "structure": {"cell": {"a": 5.285, "b": 5.193, "c": 7.742, "beta": 91.37}, "sites": [["W", "4e", 0.2458, 0.2351, 0.2139], ["O", "4e", 0.0395, 0.5372, 0.2827], ["O", "4e", 0.2482, 0.1849, 0.4941], ["O", "4e", 0.4687, 0.5315, 0.7173]], "relaxed_in": "r²SCAN", "starting_structure": "a calculated one from the Materials Project"}, "values": {"host_band_gap_eV": 3.98, "stable_charges": null, "transition_levels": [{"charges": "+6/+3", "above_valence_band_eV": null, "below_conduction_band_eV": null}, {"charges": "+3/+2", "above_valence_band_eV": null, "below_conduction_band_eV": null}, {"charges": "+2/+1", "above_valence_band_eV": null, "below_conduction_band_eV": null}, {"charges": "+1/0", "above_valence_band_eV": null, "below_conduction_band_eV": null}]}, "ground_state": {"method": "r²SCAN", "program": "our DFT code", "energy_above_hull_meV_per_atom": 0, "magnetic_order": "none"}, "notes_on_the_results": {"notes": ["VASP then relaxed the perfect cell and five of the defect's structures in DD-RSH-CAM, on the same lattice. The perfect cell's atoms moved by up to 0.13 Å, which gained 0.68 eV, and the defect's structures were given the same moves beforehand. The valence-band top is the perfect cell's highest level, moved by r²SCAN's step from its k-point to the true top. The gap of 3.98 eV is DD-RSH-CAM's by our DFT code on r²SCAN's structure, plus the 0.04 eV by which relaxing widened it at the cell's k-point. These values leave out spin–orbit coupling, which narrows the ground state's gap by 0.02 eV. DD-RSH-CAM's share of exact exchange falls from 100% at short range to 19% at long range, which is the inverse of the crystal's electronic permittivity, and is half way between at 0.4 Å. Where a band edge is made of d levels whose shell isn't full, DD-RSH-CAM's gap can be far too wide: by 1 to 3 eV in the monoxides from MnO to NiO (Liu et al., 2020, J. Phys.: Condens. Matter 32, 015502). In our tests it is 0.7 eV too wide in TiO₂, whose shell is empty, and in LiCoO₂, whose cobalt has no moment, it is 6.5 eV where HSE06 gives 4.2.", "The study in r²SCAN has these doubts. A separate search, for the crystal's doping limits, found this defect lower in the first supercell, with a formation energy at the valence-band top of −14.32 eV at a charge of +7. So which charges are stable isn't settled, nor is any level or energy that this undercuts. Whether a charge more negative than +3 is stable isn't known, since that turns on an energy that this method can't give. The hybrid started only from its structures, so a level beside a charge of +7, +1 and 0 isn't settled here either.", "A carrier that is widely spread in r²SCAN isn't shown to be localised in the hybrid. In so small a cell its exchange with itself and the size correction then make its level too deep, so that isn't settled.", "With r²SCAN, VASP also relaxed the states that are stable or nearly so in a larger supercell, of 160 atoms whose images lie 13.9 Å apart, and corrected them likewise. That changed their energies by +0.91 eV at +6, +0.59 eV at +5 and +0.28 eV at +4. DD-RSH-CAM wasn't run in that cell, and its energies at those charges are given the same changes. A still larger cell might move a level by up to as much again, either way.", "As the Fermi level rises through the gap, the defect's charge seems to go from +6 to +3, then +2, then +1, then 0. (+6/+3) isn't settled, and came out 3.15 eV above the valence-band top and 0.83 eV below the conduction-band bottom. It takes more than one electron at once (negative U), and there the charge +5 lies 0.18 eV higher and +4 lies 0.21 eV higher. (+3/+2) isn't settled: at a charge of +2, a further electron may well be held like the one before it, but this method can't show by how much. (+2/+1) isn't settled: at a charge of +2, a further electron may well be held like the one before it, but this method can't show by how much. (+1/0) isn't settled: at a charge of +1, a further electron may well be held like the one before it, but this method can't show by how much. It isn't known whether the defect can turn negative.", "Counting from the valence-band top, the study from r²SCAN's energies, in HSE06's gap of 3.1 eV, has (+6/+5) at 2.51 eV; (+5/+2) not settled; (+2/+1) not settled; (+1/0) not settled. That puts (+6/+5) 0.58 eV below HSE06's conduction-band bottom. That study's energy at a charge of +5 isn't plain r²SCAN's, whose self-interaction tends to spread a carrier. The trapped electron's energy is taken from its orbital, as calculated in the same structure without that carrier. Not all of that study's levels are settled.", "At a charge of +3, with one unpaired electron and 67% of the atoms' spin on four W, it has 6 O at 1.90 to 2.19 Å. At a charge of +6, it has 6 O at 1.76 to 2.09 Å, and one O atom has moved 1.2 Å towards it.", "The defect's own relaxation in DD-RSH-CAM gained 0.78 eV at +6, 0.49 eV at +5, 0.39 eV at +4 and 0.44 eV at +3. With self-interaction taken out, the study in r²SCAN traps an electron 0.58 eV from the conduction-band bottom, at a charge of +5. Methods can differ by half an eV or more on such a carrier, even on one structure.", "The following capture's numbers are only for information, and aren't settled, since one of its two states isn't counted as stable. At a charge of +3 the defect can capture a hole from the valence-band top, which frees 2.94 eV. The atoms then move, by 3.0 amu^½ Å in mass-weighted distance, and give 0.59 eV to phonons, so the emission peaks at 2.35 eV. Of that relaxation, 0.36 eV is the correction for the cell's size, mostly for the ions' polarisation beyond it. The motion and its forces are only those within the cell. By the forces that set off that motion, the phonons' mean energy is 67 meV, and so the Huang–Rhys factor is 8.8. That makes the band 0.47 eV wide at half its height in the cold, and 0.50 eV at 300 K. The two states' parabolas cross 2.4 eV up, which is the classical barrier to capture without light. Any error in DD-RSH-CAM's gap passes into these energies. This capture is at the level (+4/+3), 2.94 eV above the valence-band top and 1.04 eV below the conduction-band bottom. That isn't among the levels above, since the state at a charge of +4 misses being stable by 0.21 eV where it comes nearest. In that state, it has 6 O at 1.90 to 2.21 Å.", "Where W has a partly filled d or f shell, its levels are less sure, since its starting structures and spins are r²SCAN's, and a hybrid too can misplace such a shell. At a charge of +6 the correction for the cell's size is 1.2 eV. It takes the charge as a point, and hasn't been tested here at so high a charge, so what rests on that state is less sure than usual."]}, "run_times": {"this_property": ["Our DFT code, r²SCAN DFPT permittivity and Born charges with their ground state (16 atoms, 72 k-points, further k-points of its own for the field's response): 39 s on 16 vCPUs (Intel Xeon).", "Our DFT code, RPA@r²SCAN dielectric matrix at one q-point with its ground state (16 atoms, 4 k-points, 886 empty bands, 150 eV screening cutoff): 13 s on 16 vCPUs (AMD EPYC).", "Our DFT code, DD-RSH-CAM single point (16 atoms, 48 k-points): 74 s on 16 vCPUs (Intel Xeon).", "Our DFT code, DD-RSH-CAM's screened stand-in single point with band energies (16 atoms, 48 k-points, bands at 4 k-points): 93 s on 16 vCPUs (AMD EPYC).", "Our DFT code, r²SCAN single point (16 atoms, 48 k-points): 5 s on 4 vCPUs (AMD EPYC).", "Our DFT code, HSE06 single point with band energies (16 atoms, 48 k-points, bands at 4 k-points): 72 s on 16 vCPUs (Intel Xeon).", "Our DFT code, r²SCAN single point with band energies (16 atoms, 96 k-points, bands at 4 k-points): 7 s on 4 vCPUs (AMD EPYC).", "Our DFT code, r²SCAN DFPT Γ-point phonons, permittivity and Born charges with their ground state (16 atoms, 72 k-points, further k-points of its own for the field's response): 84 s on 16 vCPUs (Intel Xeon).", "pydefect, finite-size charge corrections, 44 runs: 2 to 4 s each on 4 vCPUs, summing to 97 s.", "Its runs, timed or not, include those on the perfect crystal, and the semilocal search for the defect's structures."]}}